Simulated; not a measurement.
{"formula": "Y3CoPd", "space_group": "C2/m", "property": "altermagnetism and spin splitting", "method": {"name": "r²SCAN", "program": "dft", "known_error": "Its classing of a given order agreed with a second analysis for all 137 antiferromagnets in our tests, so it is as sure as the calculated order and structure."}, "notes": ["The remaining notes are on the crystal's structure and ground state.", "r²SCAN puts the magnetic metals Cr, Fe and Co too low in energy beside many of their compounds, so one that has been made can seem unstable, most of all where that element is among its competing phases.", "r²SCAN can give a metal moments that are too large, or that the real one lacks, and can choose the wrong order."], "structure": {"cell": {"a": 10.148, "b": 6.284, "c": 8.125, "beta": 114.33}, "sites": [["Y", "4i", 0.0099, 0, 0.2281], ["Y", "4i", 0.2998, 0, 0.6584], ["Y", "4i", 0.3151, 0, 0.1511], ["Co", "4g", 0, 0.3236, 0], ["Pd", "4h", 0, 0.2787, 0.5]], "relaxed_in": "r²SCAN", "starting_structure": "a calculated one from the Alexandria database"}, "values": {"is_altermagnet": false, "largest_spin_moment_within_a_sphere_μB": 1.0}, "ground_state": {"method": "r²SCAN", "program": "dft", "energy_above_hull_meV_per_atom": 96, "magnetic_order": "antiferromagnetic"}, "notes_on_the_results": {"notes": ["In the calculated order, spins are parallel out to 4.07 Å, and opposed in all of the Co–Co pairs at 5.16 Å and in all at 5.97 Å. The real crystal's pattern can be another.", "It isn't an altermagnet, since a translation takes one spin's atoms to the other's, which makes the two spins' bands the same at every k-point. None of the orders that were searched is one."]}}